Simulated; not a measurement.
{"formula": "Cu2BeSiSe4", "space_group": "I-42m", "property": "point defect", "of": {"defect": "Al on Be's site"}, "method": {"name": "r²SCAN supercell at one k-point, searched from several starting structures in PBEsol, corrected for its size, and set against HSE06's band edges", "program": "VASP 6.6.1, with our DFT code for the band edges and the permittivity, and pydefect 0.10.1 for the correction"}, "notes": ["Charges from +1 to −1 were calculated, in a supercell of 48 atoms whose images lie 10.1 Å apart. There, at one mean-value k-point, away from Γ, VASP relaxed ten defect structures with PBEsol, and then, with r²SCAN, the best at each charge that the defect held. A relaxation stops, often at its first step in the second functional, once it is predicted to gain under 4 meV more in the first or 8 meV in the second, and that gain is counted. One that runs out of steps may have up to 50 meV left. The size correction (after Kumagai and Oba) uses a static permittivity of 9.5 to 10.0 by axis.", "Only the nearest neighbours are listed, so longer bonds may be left out.", "The remaining notes are on the crystal's structure and ground state.", "Another structure of this formula, one from our own calculations in space group I-4, lies 34 meV per atom below the crystal.", "r²SCAN puts Cu's and Ag's filled d levels too high, so such a compound's gap is typically 0.6 to 1.1 eV too narrow, and can close."], "caution": "Some of these results are doubtful; see the notes after them.", "values": {"host_band_gap_eV": 1.7, "stable_charges": [1, 0], "transition_levels": [{"charges": "+1/0", "above_valence_band_eV": 1.65, "below_conduction_band_eV": 0.05, "kind": "shallow donor"}], "formation_energy_with_fermi_level_at_valence_band_top_eV": {"+1": -0.03, "0": 1.62, "-1": 3.42}, "formation_energy_with_fermi_level_in_mid_gap_eV": 0.82, "growth_for_these_energies": {"favours_the_defect": "most", "chemical_potentials_from_elements_at_0_K_eV": {"Al": -1.75, "Be": -1.25}, "in_equilibrium_with": ["the phases into which the crystal would decompose, in its place", "solid BeSe from the Materials Project", "solid Cu₄Si from our own calculations", "solid Cu₃SiSe₄ from OQMD", "solid SiSe₂ (structure by analogy)", "solid CuAlSe₂ from the Materials Project"]}}, "structure": {"cell": {"a": 5.312, "c": 11.176}, "sites": [["Cu", "4d", 0, 0.5, 0.25], ["Be", "2a", 0, 0, 0], ["Si", "2b", 0, 0, 0.5], ["Se", "8i", 0.247, 0.247, 0.1187]], "relaxed_in": "r²SCAN", "starting_structure": "a calculated one, made by putting other elements into a structure from the Materials Project or the Crystallography Open Database and relaxing it with the learned potential PET-OMat"}, "ground_state": {"method": "r²SCAN", "program": "our DFT code", "energy_above_hull_meV_per_atom": 37, "magnetic_order": "none"}, "notes_on_the_results": {"notes": ["Aligned by the mean electrostatic potential, HSE06's valence-band top lies 0.59 eV below r²SCAN's, and its conduction-band bottom 0.11 eV above r²SCAN's, whose gap is 1.00 eV with the supercell's settings. Unless it is said below, a deep level stays put while those edges move, so its depth changes by that edge's shift.", "The level (+1/0) is shallow: no deeper state of its electron was found by a search that began in PBEsol, and a hydrogen-like model with a calculated band mass of 0.37 free-electron masses binds it by roughly 0.053 eV. No negative state was found to be stable in the gap (though the crossing (+1/−1) lies only 0.03 eV inside the conduction band).", "At a charge of +1, it has 4 Se at 2.40 Å, where Be had 4 Se at 2.28 Å.", "At a charge of −1 it or the atoms near it can rearrange, but the best such structure that was found misses being stable by 0.11 eV where it comes nearest: it has 4 Se at 2.25 to 2.44 Å, where Be had 4 Se at 2.28 Å.", "These energies put the crystal 37 meV per atom above its competing phases of other formulas, so it is taken as level with them, which narrows the chemical potentials' range or fixes them.", "At a charge of −1 the extra electrons spread widely from each of the search's usual starting structures that settled in PBEsol, whose conduction band lies too low. So three distorted starting structures were relaxed again at a k-point where that band lies 0.32 eV higher. The lowest structure that kept those electrons localised was relaxed in r²SCAN at the usual k-point, and kept them there too.", "With the Fermi level less than 0.03 eV above the valence-band top its energy is below zero, so it would form until it had pushed the Fermi level back."], "on_the_method": {"known_error": "Twenty donors' levels were 0.15 eV from measured ones on average, but the seven deeper than 0.1 eV were 0.4 off and the worst 1.4; formation energies were 0.5 eV off for Schottky and Frenkel pairs, nearly all in halides, and a like calculation of neutral oxygen vacancies was 0.8 eV off."}}, "run_times": {"this_property": ["Our DFT code, r²SCAN single point (8 atoms, 75 k-points): 9 s on 4 vCPUs (AMD EPYC).", "Our DFT code, HSE06 single point with band energies (8 atoms, 5×5×5 k-mesh, bands at 5 k-points): 1.8 min on 16 vCPUs (AMD EPYC).", "Our DFT code, r²SCAN single point with band energies (8 atoms, 147 k-points, bands at 4 k-points): 9 s on 4 vCPUs (AMD EPYC).", "Our DFT code, r²SCAN DFPT Γ-point phonons, permittivity and Born charges with their ground state (8 atoms, 147 k-points, 9×9×9 k-mesh for the density and further k-points of its own for the field's response): 55 s on 16 vCPUs (AMD EPYC).", "pydefect, finite-size charge corrections, 10 runs: 2 to 3 s each on 4 vCPUs, summing to 21 s.", "Its runs, timed or not, include those on the perfect crystal, and any on an element, but not those behind its hull of competing phases."]}}